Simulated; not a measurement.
{"material": "amorphous As₂₆Si₂₃Te₅₁", "nominal_atomic_percent": {"As": 26.0, "Si": 23.0, "Te": 51.0}, "how_its_cells_were_made": "A learned potential (a NEP) cooled 6 melts of about 100 atoms (starting temperature 1200 K) at 0.7 K/ps, under 0.3 GPa, and another, PET-MAD, annealed them. VASP, in r²SCAN+rVV10 without spin, then relaxed each glass's atoms and volume at 0 K. The melts were cooled under a load, which was chosen to bring six trial glasses near their measured densities. So fast a quench leaves more disorder than a real glass has, and the composition may really crystallise or unmix.", "cells": 6, "density": {"method": "The volume that VASP's r²SCAN+rVV10 gave after the learned potential's quench.", "known_error": "It was about 4% under the measured density in 32 chalcogenide glasses and films.", "g_per_cm3": 4.65}, "thermal_conductivity": {"method": "Calculated by the harmonic theory of Allen and Feldman, in r²SCAN+rVV10 without spin, by our plane-wave PAW DFT code. That relaxed each cell's atoms again at its volume, to 0.003 eV/Å, and found its force constants by perturbation theory, at 300 eV and Γ. They were interpolated to 4×4×4 wavevectors, with the long-ranged forces of the Born charges. Those forces are left out in cell 6, where the filled and empty levels at that k-point, which may be a defect's, lie within 0.5 eV, and the levels there are smeared by 0.05 eV. A mode's diffusivity sums its couplings to the others by the heat flux, and we gave that sum's delta function a Gaussian's standard deviation of 0.37 to 0.38 meV, which is four spacings of the lower half of the modes. The modes have Bose–Einstein statistics, and the structure is frozen at every temperature. Anharmonicity, the long free paths of sound waves, any electrons' heat and a film's interfaces are left out.", "known_error": "It usually reads low, and it failed its check on changes. For about 35 chalcogenide glasses and films at room temperature, it gave a median of about 0.75 of the measured value, and 0.6 to 1.15 for eight in ten. Most bulk selenides read about 0.7, as did Ge₂Sb₂Te₅, the best-measured film, while one laboratory's films and two Te-rich glasses mostly read high. It followed the changes among bulk Ge–Ga–Se glasses, but among like tellurides it did worse than assuming none. Other temperatures are unchecked, and many such glasses soften or crystallise below 600 K.", "numerical_tests": "In tests on about ten chalcogenide cells, another k-point moved the value at 300 K by up to 4%, and the recommended 500 eV by about 1% at most. Leaving out the Born charges' forces lowered it by 2 to 6%. VASP's force constants, with our own sum, gave 7% more in one cell. Twice the atoms moved GeSe₂'s by −1 ± 3%.", "at_300_k_w_per_m_k": 0.119, "its_standard_error_over_the_cells": 0.003, "by_cell_at_300_k_w_per_m_k": {"1": 0.126, "2": 0.121, "3": 0.118, "4": 0.12, "5": 0.106, "6": 0.121}, "thermal_diffusivity_at_300_k_mm2_per_s": 0.0999, "by_temperature_w_per_m_k": {"100 K": 0.109, "150 K": 0.114, "200 K": 0.117, "250 K": 0.118, "300 K": 0.119, "400 K": 0.12, "500 K": 0.12, "600 K": 0.12}}, "minimum_thermal_conductivity": {"method": "Cahill and Pohl's formula, for comparison, with the speeds of sound from Voigt's averages of VASP's r²SCAN+rVV10 elastic constants. For those a learned potential proposed how the ions follow a strain.", "known_error": "It reads high. For about 35 chalcogenides, the value at 300 K was a median 1.3 times the measured one, and 1.1 to 2.1 for eight in ten. Such cells' Young's moduli average about 14% under the measured ones, so the speeds are probably a little low.", "longitudinal_and_transverse_speeds_km_per_s": [2.31, 1.28], "at_300_k_w_per_m_k": 0.26, "at_high_temperature_w_per_m_k": 0.27}, "thermodynamics": {"method": "Our harmonic sums over the same r²SCAN+rVV10 modes of our DFT code, at constant volume.", "known_error": "They weren't checked against measurements. They leave out anharmonicity, expansion, the glass transition and the configurational entropy.", "heat_capacity_j_per_g_k": {"100 K": 0.183, "150 K": 0.217, "200 K": 0.237, "250 K": 0.248, "300 K": 0.255, "400 K": 0.263, "500 K": 0.267, "600 K": 0.269}, "vibrational_entropy_at_300_k_j_per_k_and_mole_of_atoms": 40.7, "zero_point_energy_mev_per_atom": 29.7}, "vibrations": {"method": "Our sums over the same harmonic r²SCAN+rVV10 modes and Allen–Feldman diffusivities of our DFT code, with the cells pooled. A participation ratio is 1 where all atoms share a mode's energy equally.", "known_error": "They weren't checked against measurements. In four cells of various glasses, VASP's wavenumbers agreed within about 5 cm⁻¹ (root mean square). So small a cell describes the lowest band poorly, and overstates a localised mode's participation ratio.", "columns": ["per cent of the modes", "their mean diffusivity in mm²/s", "per cent of the conductivity at 300 K", "their mean participation ratio at Γ", "per cent of the infrared intensity at Γ, by the Born charges of cells 1, 2, 3, 4 and 5"], "by_wavenumber_per_cm": {"0 to 50": [17.4, 0.273, 51.1, 0.33, 2.5], "50 to 100": [27.5, 0.129, 37.8, 0.36, 8.3], "100 to 150": [13.1, 0.041, 5.6, 0.21, 6.5], "150 to 200": [12.1, 0.012, 1.5, 0.08, 6.6], "200 to 250": [7.5, 0.005, 0.4, 0.05, 5.2], "250 to 300": [1.0, 0.004, 0.0, 0.03, 3.7], "300 to 350": [8.2, 0.019, 1.4, 0.06, 34.4], "350 to 400": [10.6, 0.024, 2.1, 0.08, 27.8], "400 to 450": [1.9, 0.008, 0.1, 0.04, 4.7], "450 to 500": [0.7, 0.0, 0.0, 0.02, 0.4]}}, "dielectric_response": {"method": "Perturbation theory in r²SCAN+rVV10 by our DFT code, on one shifted k-point, with the ions' part from the harmonic modes at Γ. One soft mode can dominate that part in a cell, so these are medians over cells 1, 2, 3, 4 and 5.", "known_error": "These weren't checked against measurements, and defect levels in a quenched cell's gap can inflate them. In 99 chalcogenide cells the electronic constant was a median 6% above that of a method in VASP, and the static one 9%. In cells 1, 2, 3, 4 and 5, the program warned that the k-points may be too few for this response.", "electronic_dielectric_constant": 10.8, "static_dielectric_constant": 14.5, "mean_born_charges_e": {"As": 0.01, "Si": 1.75, "Te": -0.77}}, "run_times": ["r²SCAN+rVV10 relaxation, perturbation theory with a field and Allen–Feldman sums in our DFT code, 5 runs (100 atoms): 740 to 1,368 s each on 16 vCPUs (AMD EPYC).", "r²SCAN+rVV10 relaxation, perturbation theory and Allen–Feldman sums in our DFT code (100 atoms): 1,041 s on 16 vCPUs (AMD EPYC)."]}